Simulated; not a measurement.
{"formula": "Ba4Au3Ge20", "space_group": "Pm-3n", "property": "sound speeds, the Debye temperature, and rough estimates of the thermal conductivity", "method": {"name": "Christoffel's equation for sound, starting from the crystal as relaxed in r²SCAN+D3", "program": "dft", "run_in": "r²SCAN+D3", "by_quantity": ["Debye temperature, longitudinal speed of sound, transverse speed of sound: r²SCAN+D3, from the elastic constants"], "in_general": "The elastic constants, from strained cells in the ground state's own method, give the speeds and the Debye temperature. Cahill's model gives the conductivity of a glass, and Slack's formula a rough one for the crystal, with no scattering calculated and the anharmonicity guessed from Poisson's ratio. In our test on 51 measured crystals, with r²SCAN's elastic constants, Slack's was typically off by a factor of 2.6, either way. The ground state's own program gives the stresses. Our own scripts fit the elastic constants to them, and apply the published formulas."}, "caution": "Some of these results are doubtful; see the notes after them.", "values": {"longitudinal_sound_speed_of_a_polycrystal_in_km/s": 4.01, "shear_sound_speed_of_a_polycrystal_in_km/s": 2.14, "Debye_mean_of_the_sound_speeds_in_km/s": 2.38, "highest_sound_speed_in_any_direction_in_km/s": 4.13, "lowest_sound_speed_in_any_direction_in_km/s": 1.92, "acoustic_impedance_of_a_polycrystal_in_MRayl": 27.6, "Debye_temperature_from_the_elastic_constants_in_K": 249, "least_lattice_thermal_conductivity_at_300_K_by_Cahill's_model_in_W/(m_K)": 0.54, "lattice_thermal_conductivity_at_300_K_by_Slack's_formula_in_W/(m_K)": null}, "structure": {"cell": {"a": 10.78}, "sites": [["Ba", "2a", 0, 0, 0], ["Ba", "6c", 0.25, 0, 0.5], ["Au", "6d", 0.25, 0.5, 0], ["Ge", "16i", 0.1833, 0.1833, 0.1833], ["Ge", "24k", 0, 0.1168, 0.3084]], "relaxed_in": "r²SCAN+D3", "starting_structure": "a calculated one from the Materials Project"}, "notes_on_the_results": {"notes": ["Sound, from the elastic constants by the DFT code's r²SCAN+D3: in a polycrystal 4.01 km/s lengthwise and 2.14 in shear, from a bulk modulus of 68.9 GPa, a shear modulus of 31.4 GPa and a density of 6.87 g/cm³. Its acoustic impedance is 27.6 MRayl.", "The three waves' speeds in km/s are 3.87, 2.29 and 2.29 along a. Over all directions they range from 1.92 to 4.13.", "Debye temperature: 249 K, from a mean speed of 2.38 km/s, which is over the single crystal's directions and weights the slowest waves most.", "Cahill's model gives 0.54 W/(m K) at 300 K for the conductivity that its lattice would have as a glass, which is roughly the least that it could have.", "In r²SCAN+D3 it is a metal, whose electrons carry and scatter heat, so Slack's estimate is left out.", "A strain moves atoms by up to 0.08 Å, so a constant may depend on the strain's size."]}, "run_times": {"this_calculation": ["r²SCAN+D3 relaxation in a fixed cell for the elastic constants (54 atoms, 7×7×7 k-mesh, 7 steps): 16 min on 32 vCPUs (AMD EPYC).", "r²SCAN+D3 relaxation in a fixed cell for the elastic constants, 2 runs (54 atoms, 7×7×7 k-mesh): 4.1 min (2 steps) and 1.9 h (8 steps) on 16 vCPUs.", "r²SCAN+D3 single point for the elastic constants (54 atoms, 7×7×7 k-mesh): 63 s on 16 vCPUs (AMD EPYC).", "Together these used 40 vCPU-hours."]}}